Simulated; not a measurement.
{"formula": "Mg2RhZn", "space_group": "Pm", "property": "electric field gradients and quadrupole couplings", "method": {"name": "r²SCAN", "program": "dft", "known_error": "In our tests on 74 crystals, 83 quadrupole couplings of various elements lay typically 10% from the measured ones, and within 25% four times in five, though small ones can be far off."}, "notes": ["The gradients are for atoms at rest. Vzz is the tensor's principal value of largest size. A coupling is the size of eQVzz/h, for the isotope's tabulated quadrupole moment Q (Stone, IAEA, INDC(NDS)-0833, 2021). A site's number counts its element's sites in the structure's order."], "caution": "Some of these results are doubtful; see the notes after them.", "structure": {"cell": {"a": 5.253, "b": 4.429, "c": 5.48, "beta": 97.44}, "sites": [["Mg", "1a", 0, 0, 0], ["Mg", "1a", 0.4604, 0, 0.7186], ["Mg", "1b", 0.2277, 0.5, 0.4136], ["Mg", "1b", 0.7257, 0.5, 0.1886], ["Rh", "1a", 0.9337, 0, 0.498], ["Rh", "1b", 0.2624, 0.5, 0.9127], ["Zn", "1a", 0.4681, 0, 0.2186], ["Zn", "1b", 0.7909, 0.5, 0.6974]], "relaxed_in": "r²SCAN", "starting_structure": "a calculated one from the Alexandria database"}, "values": {"sites": {"Mg1": {"Vzz_1e21_V_per_m2": 1.41, "asymmetry": 0.59, "isotope": "25Mg", "quadrupole_coupling_size_MHz": 6.8, "highest_NQR_line_MHz": 1.93}, "Mg2": {"Vzz_1e21_V_per_m2": 1.0, "asymmetry": 0.8, "isotope": "25Mg", "quadrupole_coupling_size_MHz": 4.8, "highest_NQR_line_MHz": 1.31}, "Mg3": {"Vzz_1e21_V_per_m2": 1.75, "asymmetry": 0.63, "isotope": "25Mg", "quadrupole_coupling_size_MHz": 8.44, "highest_NQR_line_MHz": 2.38}, "Mg4": {"Vzz_1e21_V_per_m2": 1.48, "asymmetry": 0.74, "isotope": "25Mg", "quadrupole_coupling_size_MHz": 7.13, "highest_NQR_line_MHz": 1.97}, "Rh1": {"Vzz_1e21_V_per_m2": 0.65, "asymmetry": 0.64}, "Rh2": {"Vzz_1e21_V_per_m2": 1.42, "asymmetry": 0.88}, "Zn1": {"Vzz_1e21_V_per_m2": 4.31, "asymmetry": 0.82, "Vzz_axis": "at 74° to its shortest bond (to Mg)", "isotope": "67Zn", "quadrupole_coupling_size_MHz": 12.7, "highest_NQR_line_MHz": 3.47}, "Zn2": {"Vzz_1e21_V_per_m2": 2.58, "asymmetry": 0.51, "Vzz_axis": "towards a neighbouring Mg", "isotope": "67Zn", "quadrupole_coupling_size_MHz": 7.62, "highest_NQR_line_MHz": 2.19}}}, "ground_state": {"method": "r²SCAN", "program": "dft", "energy_above_hull_meV_per_atom": 49, "magnetic_order": "none"}, "notes_on_the_results": {"notes": ["At Mg1, Mg2, Mg3, Mg4, Rh1 and Rh2, a coarser mesh of k-points may change the gradient by up to a quarter, or by 0.04 × 10²¹ V/m² where it is small.", "Where the asymmetry is near 1, Vzz's sign and axis say little.", "The remaining notes are on the crystal's structure and ground state.", "The crystal lies 49 meV per atom above another structure of this formula, one from OQMD in space group Cmcm."]}, "run_times": {"this_property": ["r²SCAN single point with electric field gradients, 2 runs (8 atoms): 22 s (1,440 k-points) and 46 s (3,120 k-points) on 16 vCPUs (Intel Xeon)."]}}